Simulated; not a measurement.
{"formula": "Ag2Cr2SiS6", "space_group": "C2/m", "property": "electric field gradients and quadrupole couplings", "method": {"name": "r²SCAN", "program": "dft", "known_error": "In our tests on 74 crystals, none a known magnet or with a U, 83 quadrupole couplings lay typically 10% from the measured ones, but small ones can be far off, and in four salts with nearly degenerate d orbitals Fe's Mössbauer splittings were mostly 1.6 to 3 times too large."}, "notes": ["The gradients are for atoms at rest. Vzz is the tensor's principal value of largest size. A coupling is the size of eQVzz/h, for the isotope's tabulated quadrupole moment Q (Stone, IAEA, INDC(NDS)-0833, 2021). A site's number counts its element's sites in the structure's order.", "The gradients are those of the magnetic state, whose order, uneven filling of the orbitals or slight distortion can give a site a gradient or an asymmetry that the structure's symmetry forbids. Where it makes a site's atoms differ, the largest is given. An NQR line leaves out the hyperfine field of that order, which would split it.", "The remaining notes are on the crystal's structure and ground state.", "r²SCAN can choose the wrong magnetic order, or give one to a crystal that really has none."], "caution": "The crystal's structure or ground state is in some doubt; see the notes after the results.", "structure": {"cell": {"a": 6.023, "b": 10.257, "c": 7.147, "beta": 96.22}, "sites": [["Ag", "4g", 0, 0.1526, 0], ["Cr", "4h", 0, 0.3411, 0.5], ["Si", "2c", 0, 0, 0.5], ["S", "4i", 0.3366, 0, 0.6859], ["S", "8j", 0.1392, 0.1627, 0.323]], "relaxed_in": "r²SCAN", "starting_structure": "a calculated one from the Alexandria database"}, "values": {"sites": {"Ag": {"Vzz_1e21_V_per_m2": -20.1, "asymmetry": 0.06}, "Cr": {"Vzz_1e21_V_per_m2": 1.5, "asymmetry": 0.38, "isotope": "53Cr", "quadrupole_coupling_size_MHz": 5.42, "highest_NQR_line_MHz": 2.78}, "Si": {"Vzz_1e21_V_per_m2": -1.05, "asymmetry": 0.19}, "S1": {"Vzz_1e21_V_per_m2": 5.33, "asymmetry": 0.28, "Vzz_axis": "at 20° to its shortest bond (to Si)", "isotope": "33S", "quadrupole_coupling_size_MHz": 8.94, "highest_NQR_line_MHz": 4.53}, "S2": {"Vzz_1e21_V_per_m2": -3.76, "asymmetry": 0.77, "Vzz_axis": "at 88° to its shortest bond (to Si)", "isotope": "33S", "quadrupole_coupling_size_MHz": 6.31, "highest_NQR_line_MHz": 3.46}}}, "ground_state": {"method": "r²SCAN", "program": "dft", "energy_above_hull_meV_per_atom": 35, "magnetic_order": "antiferromagnetic"}, "notes_on_the_results": {"notes": ["By Löwdin's projections, S1's p orbital along the axis of Vzz holds 1.43 electrons, and the two across it 1.62 each on average; S2's p orbital along the axis of Vzz holds 1.63 electrons, and the two across it 1.53 each on average. These counts move charge from anions to cations, so they compare only between sites with like neighbours, and to about 0.03 electron. In our tests an imbalance of under 0.2 electron followed the gradient poorly.", "The remaining notes are on the crystal's structure and ground state.", "Without a U, the gap in r²SCAN of a compound with moments on an open d shell can be several times too narrow."]}, "run_times": {"this_property": ["r²SCAN single point with electric field gradients (22 atoms, 96 k-points, spin-polarised): 35 s on 16 vCPUs (AMD EPYC).", "r²SCAN single point (22 atoms, 96 k-points, spin-polarised): 60 s on 16 vCPUs (AMD EPYC).", "Together these used 25 vCPU-minutes."]}}